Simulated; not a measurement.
{"formula": "AgAuF4", "space_group": "I4/mcm", "property": "Raman spectrum", "method": {"name": "harmonic modes at Γ, from force constants, Born charges and Raman tensors by perturbation theory in r²SCAN, with Placzek's formula for a powder's areas at 532 nm and 300 K, off resonance", "program": "The DFT code, with our own scripts for the modes, their symmetries and their areas", "known_error": "In our tests on 40 insulators, half of 110 measured Raman lines were met within 1.4%, and nine in ten within 7%; the line of largest area was the one that is measured strongest in 8 of 10 crystals (whose spectra we took from memory), and no efficiency was set against a measured one."}, "notes": ["Strongest means of largest area. Widths aren't calculated, and a narrow line may stand taller.", "Only a few kinds of bond are examined in naming a mode's motion, so it may also stretch others.", "The values leave out spin–orbit coupling.", "The remaining notes are on the crystal's structure and ground state.", "r²SCAN puts Cu's and Ag's filled d levels too high, so such a compound's gap is typically 1 to 2 eV too narrow, and can close."], "caution": "Some of these results are doubtful; see the notes after them.", "structure": {"cell": {"a": 5.731, "c": 10.746}, "sites": [["Ag", "4a", 0, 0, 0.25], ["Au", "4d", 0, 0.5, 0], ["F", "16l", 0.1709, 0.6709, 0.1277]], "relaxed_in": "r²SCAN", "starting_structure": "a measured one from the Crystallography Open Database"}, "values": {"lines_allowed_by_symmetry": 9, "strongest_line_cm-1": 516, "strongest_line_percent_of_area": 51, "strongest_line_efficiency_1e-9_per_cm_per_sr": 18000, "total_efficiency_1e-9_per_cm_per_sr": 34000, "lines": [{"frequency_cm-1": 84, "symmetry": "Eg", "area_percent_of_strongest": 12, "kinetic_energy_and_motion": "F 64%, Ag 36%; turns AuF₄ groups"}, {"frequency_cm-1": 110, "symmetry": "B1g", "area_percent_of_strongest": 30, "kinetic_energy_and_motion": "F 100%; turns AuF₄ groups"}, {"frequency_cm-1": 111, "symmetry": "Eg", "area_percent_of_strongest": "<1", "kinetic_energy_and_motion": "Ag 63%, F 37%"}, {"frequency_cm-1": 129, "symmetry": "Eg", "area_percent_of_strongest": 48, "kinetic_energy_and_motion": "F 99%; turns AuF₄ groups"}, {"frequency_cm-1": 207, "symmetry": "B2g", "area_percent_of_strongest": "<1", "kinetic_energy_and_motion": "F 100%; bends AuF₄ groups"}, {"frequency_cm-1": 214, "symmetry": "A1g", "area_percent_of_strongest": 2, "kinetic_energy_and_motion": "F 100%; bends AuF₄ groups"}, {"frequency_cm-1": 516, "symmetry": "A1g", "area_percent_of_strongest": 100, "kinetic_energy_and_motion": "F 100%; stretches Au–F symmetrically"}, {"frequency_cm-1": 520, "symmetry": "B2g", "area_percent_of_strongest": "<1", "kinetic_energy_and_motion": "F 100%; stretches Au–F symmetrically"}, {"frequency_cm-1": 522, "symmetry": "Eg", "area_percent_of_strongest": 2, "kinetic_energy_and_motion": "F 100%; stretches Au–F antisymmetrically"}], "optical_modes_by_where_symmetry_allows_them": {"Raman": "2A1g + B1g + 2B2g + 4Eg", "infrared": "3A2u + 5Eu", "neither Raman nor infrared": "A1u + 2A2g + 3B1u + B2u"}, "mean_electronic_permittivity": 4.06}, "ground_state": {"method": "r²SCAN", "program": "dft", "energy_above_hull_meV_per_atom": 0, "magnetic_order": "none"}, "notes_on_the_results": {"notes": ["In the vibration at 516 cm⁻¹, with the largest move of an atom taken as 0.1 Å, the first-order changes of length include +0.10 Å for Au–F (1.95 Å long).", "With a least direct gap of only 1.36 eV in r²SCAN, the Raman strengths are rough, and in our test a gap of 1.2 eV gave ZnO the wrong strongest line. They grow fast as a gap narrows, so any error in the gap shows in them, and a laser of 2.33 eV that is near the real gap, or above it, gives other strengths, by resonance.", "A separate calculation of its harmonic spectrum, by frozen waves, found no imaginary mode at its own wavevectors."]}, "run_times": {"this_property": ["r²SCAN DFPT Γ-point phonons, permittivity and Born charges with their ground state (12 atoms, 147 k-points, further k-points of its own for the field's response): 42 s on 16 vCPUs (AMD EPYC).", "r²SCAN DFPT Raman tensors and χ⁽²⁾ with their ground state (12 atoms, 4×4×4 k-mesh, further k-points of its own for the field's response): 58 s on 16 vCPUs (AMD EPYC).", "Together these used 27 vCPU-minutes."]}}